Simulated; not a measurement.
{"formula": "InRhI6", "space_group": "C2", "property": "spin–orbit splittings at the band edges", "method": {"name": "r²SCAN with spin–orbit coupling", "program": "dft", "known_error": "In our tests on 11 semiconductors with no atom heavier than tellurium, r²SCAN's split-off energies were typically 5% under the measured ones (in Carrier and Wei, arXiv:cond-mat/0403409), while its gaps are usually too narrow, and its spin splittings have had only one test against measurement (Sakano et al., arXiv:1205.3005)."}, "notes": ["The bands, and so the gap, were made self-consistent with spin–orbit coupling, with no atom moved.", "Coordinates of k are in the reciprocal axes of the conventional cell.", "The remaining notes are on the crystal's structure and ground state.", "In our tests on compounds of Rh, Ir, Pd, Pt or Au with oxygen or a halogen, the gap in r²SCAN+rVV10 was typically 30 to 50% narrower than HSE06's, which may itself be too wide.", "With spin–orbit coupling a gap in r²SCAN+rVV10 is usually too narrow, so it needn't be nearer the real one than the gap without."], "values": {"r²SCAN_gap_without_the_coupling_eV": 1.4, "r²SCAN_gap_with_the_coupling_eV": 1.27, "valence_top_at": "near k = (0.01, 0.13, 0)", "conduction_bottom_at": "near k = (0, 0.83, 0.5)", "valence_spin_splitting_meV": 23, "valence_spin_splitting_coefficient_α_eV_Å": 0.17, "conduction_spin_splitting_meV": 35, "conduction_spin_splitting_coefficient_α_eV_Å": 0.22}, "structure": {"cell": {"a": 7.084, "b": 12.219, "c": 7.026, "beta": 108.83}, "sites": [["In", "2a", 0, 0, 0], ["Rh", "2a", 0, 0.6662, 0], ["I", "4c", 0.2258, 0.8206, 0.2411], ["I", "4c", 0.2311, 0.5132, 0.239], ["I", "4c", 0.2319, 0.6653, 0.7647]], "relaxed_in": "r²SCAN+rVV10", "starting_structure": "a guess, made by putting other elements into another crystal's structure, and relaxing or resizing it with learned potentials"}, "ground_state": {"method": "r²SCAN+rVV10", "program": "dft", "energy_above_hull_meV_per_atom": 3, "magnetic_order": "none"}, "notes_on_the_results": {"notes": ["Without the coupling, neither edge is a threefold level that lies clear of the other bands, so no split-off energy is given.", "Spins at the valence edge: the band's two branches lie 23 meV apart. The edge lies 0.066 Å⁻¹ from Γ, where time reversal makes them meet, and 2.7 meV higher than the band there. Near Γ they part by 2αk, with a linear coefficient α of 0.17 eV Å along [0 1 0], 0.14 roughly along [1 0 −3], and next to nothing at right angles to both. The spins point towards the point or away from it, in a radial pattern, one way where k lies roughly along [1 0 1] and the other way where it lies across that. Their component along any one axis makes up at most 66% of their squared length, with each direction of k weighted by its splitting squared. But the spin–orbit field that splits the branches keeps less to one axis than the spins do, since they follow it more fully along some axes than along others. The field's share, which is the largest α² over the sum of α² along α's three principal axes, is 59%, and counts as the overall share. Rashba's pattern makes up 12% of the spins' squared length, with the same weights.", "Spins at the conduction edge: the band's two branches lie 35 meV apart. The edge lies 0.086 Å⁻¹ from the zone-boundary point k = (0, 1, 0.5), where time reversal makes them meet, and 11 meV lower than the band there. Near that point they part by 2αk, with a linear coefficient α of 0.22 eV Å along [0 1 0], 0.10 roughly along [0 0 1], and next to nothing at right angles to both. The spins point towards the point or away from it, in a radial pattern, one way where k lies along [0 0 1] and the other way where it lies across that. Their component along any one axis makes up at most 78% of their squared length, with each direction of k weighted by its splitting squared. Rashba's pattern makes up 0% of the spins' squared length, with the same weights."]}, "run_times": {"this_property": ["r²SCAN single point, 2 runs (8 atoms): 7 s (36 k-points) and 18 s (135 k-points) on 4 vCPUs (AMD EPYC).", "r²SCAN single point with band energies, 2 runs (8 atoms, 36 k-points): 16 s (bands at 47 k-points) and 19 s (bands at 66 k-points) on 4 vCPUs (AMD EPYC).", "r²SCAN+SOC single point with band energies (8 atoms, 36 k-points, with a search for the band edges over many further k-points): 54 s on 16 vCPUs (Intel Xeon).", "Together these used 18 vCPU-minutes."]}}